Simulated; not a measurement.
{"formula": "Mo(PO4)F", "space_group": "C2/m", "property": "lattice thermal conductivity", "of": {"temperature_K": 300}, "method": {"name": "the phonons' Boltzmann equation with three-phonon, four-phonon and isotope scattering but none by spins, and wave-like tunnelling between branches, on forces from r²SCAN+U", "program": "The DFT code, phono3py 4.13 and FourPhonon 1.3, with our own scripts for the force constants", "known_error": "In our test of r²SCAN near 300 K on 44 crystals that are bonded in three dimensions, it lay typically 13% above single crystals' measured values and 50% above polycrystals', and one in ten was off by a factor of 2. None of those was a metal or a magnet, or held hydrogen."}, "notes": ["The crystal is taken as perfectly ordered, and any mixing of its elements on one kind of site, as in a solid solution, would usually lower the conductivity, and greatly if their masses differ widely.", "The conductivity is a mean over directions, for the perfect lattice as it is at 0 K, whether or not that survives to this temperature.", "The force constants were fitted to the forces in 100 randomly displaced supercells, with Born charges found by perturbation theory with PBEsol+U, on the crystal as relaxed in that, with a U of 4.38 eV on Mo.", "The forces are those of the antiferromagnetic state that was calculated, at 0 K. Heat that the spins carry is left out, and so is their scattering of phonons. That scattering would lower the lattice's part, above all where the spins are disordered. In our test at 300 K, MnF₂, MnO and MnTe, and NiO and Fe₂O₃ with a U, came out at 0.7 to 1.4 times their measured conductivities, but Cr₂O₃ at 3.4 times.", "The strongest bonds set the cubic forces' share, which says little of a loosely held atom.", "The carriers' medians are weighted by the heat that each mode carries, and that of the free path needn't be the product of the other two. These medians follow whichever modes still carry the heat, so more scattering can raise them.", "Branches are counted from the lowest at each wavevector.", "The phonons' mesh has 490 wavevectors, and a listed mode's share of the heat is that of all its equivalent wavevectors together. The modes nearest Γ also stand for the longer waves that the mesh misses, so their shares, and those of the lowest frequencies, depend on the mesh. The four-phonon rates are sampled at random, so the lifetime and share of a mode that is scattered mostly that way can be far off.", "Tunnelling between branches is in the conductivity, and is left out of the shares of the heat and of the medians.", "An element's sites are numbered in the order in which the structure lists them.", "The heat capacity and the diffusivity too are the vibrations' alone.", "Wavevectors q are in the reciprocal axes of the conventional cell.", "The remaining notes are on the crystal's structure and ground state.", "The gap in r²SCAN+U may be too narrow, but a U on Mo or W can also open a gap in a crystal that is really a metal.", "r²SCAN+U can choose the wrong magnetic order, or give one to a crystal that really has none."], "caution": "Some of these results are doubtful; see the notes after them.", "values": {"conductivity_W_per_m_K": 5.1, "conductivity_by_axis_W_per_m_K": {"a": 4.1, "b": 6.7, "c": 3.7}, "principal_conductivities_W_per_m_K": [3.5, 5.1, 6.7], "isotopically_pure_conductivity_W_per_m_K": 5.1, "conductivity_in_100_nm_grains_W_per_m_K": 4.2, "conductivity_by_axis_within_one_100_nm_grain_W_per_m_K": {"a": 3.4, "b": 5.7, "c": 3.0}, "frequency_below_which_heat_is_carried_in_100_nm_grains_cm-1": {"50%": 84, "90%": 230}, "percent_of_heat_by_the_lowest_three_branches_in_100_nm_grains": 58, "lattice_thermal_diffusivity_mm2_per_s": 2.4, "isochoric_heat_capacity_MJ_per_m3_K": 2.15, "heat_carriers": {"median_free_path_nm": 14, "median_speed_km_per_s": 3.0, "median_lifetime_ps": 4.1, "percent_of_heat_capacity_that_carries_half_the_heat": 2.4}, "frequency_below_which_heat_is_carried_cm-1": {"50%": 77, "90%": 203}, "percent_of_heat_by_frequency_cm-1": {"0 to 50": 27, "50 to 100": 40, "100 to 150": 15, "150 to 200": 7, "200 to 250": 3, "250 to 300": 2, "300 to 350": 1, "over 350": 5}, "percent_of_heat_by_branch": {"1": 21, "2": 30, "3": 11, "4": 13, "5": 4, "6": 2, "7 to 42": 19}, "modes_that_carry_the_most_heat": [{"branch": 4, "at": "q = (0, 0, 1/7)", "equivalent_wavevectors": 2, "frequency_cm-1": 39, "speed_km_per_s": 5.7, "lifetime_ps": 19, "percent_of_heat": 2.0}, {"branch": 2, "at": "q = (0, 1/7, 1/7)", "equivalent_wavevectors": 4, "frequency_cm-1": 41, "speed_km_per_s": 4.8, "lifetime_ps": 13, "percent_of_heat": 1.9}, {"branch": 2, "at": "q = (1/5, 1/7, 0)", "equivalent_wavevectors": 4, "frequency_cm-1": 43, "speed_km_per_s": 4.9, "lifetime_ps": 12, "percent_of_heat": 1.9}, {"branch": 2, "at": "q = (0, 1/7, 0)", "equivalent_wavevectors": 2, "frequency_cm-1": 19, "speed_km_per_s": 2.8, "lifetime_ps": 53, "percent_of_heat": 1.6}, {"branch": 4, "at": "q = (0, 1/7, 0)", "equivalent_wavevectors": 2, "frequency_cm-1": 70, "speed_km_per_s": 8.7, "lifetime_ps": 5.3, "percent_of_heat": 1.5}, {"branch": 2, "at": "q = (1/5, 0, 0)", "equivalent_wavevectors": 2, "frequency_cm-1": 33, "speed_km_per_s": 3.7, "lifetime_ps": 27, "percent_of_heat": 1.5}, {"branch": 4, "at": "q = (0, 1/7, 1/7)", "equivalent_wavevectors": 4, "frequency_cm-1": 75, "speed_km_per_s": 7.8, "lifetime_ps": 3.8, "percent_of_heat": 1.4}, {"branch": 4, "at": "q = (1/5, 1/7, 0)", "equivalent_wavevectors": 4, "frequency_cm-1": 76, "speed_km_per_s": 7.8, "lifetime_ps": 3.4, "percent_of_heat": 1.3}], "heat_capacity_weighted_anharmonic_linewidth_percent_of_frequency": 2.4, "cubic_forces_at_classical_thermal_displacements_percent_of_harmonic": 14, "four_phonon_percent_of_heat_carrying_phonons_scattering": 20, "tunnelling_percent_of_conductivity": 7}, "structure": {"cell": {"a": 8.286, "b": 6.354, "c": 7.863, "beta": 117.68}, "sites": [["Mo", "4i", 0.1833, 0, 0.2117], ["P", "4i", 0.3654, 0, 0.6941], ["O", "4i", 0.2188, 0, 0.4859], ["O", "4i", 0.444, 0, 0.2939], ["O", "8j", 0.1537, 0.3075, 0.1986], ["F", "4i", 0.0956, 0, 0.9131]], "relaxed_in": "r²SCAN+U (U = 2.7 eV on Mo)", "starting_structure": "a calculated one from the Alexandria database"}, "ground_state": {"method": "r²SCAN+U", "program": "dft", "energy_above_hull_meV_per_atom": 26, "magnetic_order": "antiferromagnetic"}, "notes_on_the_results": {"notes": ["Those differ slightly, which adds to the error of any difference between the runs, and can by itself fail a check.", "The direction of the lowest principal value lies 24° from c.", "The conductivity would be 29% higher without four-phonon scattering, and 4% lower in the relaxation-time approximation.", "Our own correction for the longest sound waves, which phono3py's mesh samples poorly, gives 9% of the conductivity.", "The grains' walls are taken to scatter every phonon. The conductivity in grains includes 0.36 W/(m K) of tunnelling, which was calculated again with the walls' scattering added to the modes' widths. The values by axis within one grain include tunnelling.", "Tunnelling isn't calculated again for the mean values without four-phonon scattering and with one isotope of each element, but is held at 0.36 W/(m K).", "By the fitted force constants, the lowest optical mode at Γ is 25 cm⁻¹, with 64% of its kinetic energy on O (33% on O2 and 29% on O3) and 25% on Mo; and the lowest mode of the waves that double the cell, at q = (0, 0, 1/2), is 40 cm⁻¹, moving the atoms mostly along b, with 44% of its kinetic energy on O (23% on O2 and 19% on O3), 40% on Mo and 15% on P. Under 40 cm⁻¹ the fit can be off by tens of cm⁻¹, and can hide a weak instability. A mode can be low because its atoms are heavy, so these shares needn't show which atom is held most loosely.", "A separate calculation of its harmonic spectrum, by frozen waves, found no imaginary mode at its own wavevectors.", "The remaining notes are on the crystal's structure and ground state.", "A U works against bonds between atoms of Mo or W, and favours moments in their place. In this crystal, atoms of Mo or W have moments, and their polyhedra share edges or faces. Not all such neighbours really bond. But if these do, their moments, their couplings and the gap may be false, and a form with shorter bonds may be more stable. An oxide may also seem much more stable than it is: of 36 with such moments, the U lowered the energy above the hull in 28, and by over 100 meV per atom in 11."]}, "run_times": {"this_property": ["Drawing of randomly displaced supercells: 2 s on 4 vCPUs (Intel Xeon).", "r²SCAN+U single point, 103 runs (spin-polarised): from 15 s (70 atoms, 6 k-points) to 1.7 min (70 atoms, 3×3×3 k-mesh) on 16 vCPUs (AMD EPYC), summing to 58 min.", "r²SCAN+U single point (70 atoms, 9 k-points, spin-polarised): 1.9 min on 16 vCPUs (AMD EPYC).", "PBEsol+U single point, 4 runs (14 atoms, spin-polarised): from 9 s (36 k-points, light settings) to 16 s (63 k-points) on 4 vCPUs (AMD EPYC), summing to 48 s.", "PBEsol+U single point (14 atoms, 245 k-points, spin-polarised): 18 s on 16 vCPUs (AMD EPYC).", "PBEsol+U search for the lowest filling of the orbitals, 2 runs (14 atoms, 16 k-points, spin-polarised, light settings): 7 to 34 s each on 4 vCPUs (AMD EPYC).", "PBEsol+U relaxation (14 atoms, 63 k-points, spin-polarised, 7 steps): 14 s on 16 vCPUs (AMD EPYC).", "PBEsol+U single point with band energies, 3 runs (14 atoms, 245 k-points, spin-polarised): from 17 s (bands at 65 k-points) to 25 s (bands at 122 k-points) on 16 vCPUs (AMD EPYC), summing to 59 s.", "PBEsol+U DFPT permittivity and Born charges with their ground state (14 atoms, 98 k-points, further k-points of its own for the field's response, spin-polarised): 49 s on 16 vCPUs (AMD EPYC).", "phono3py and FourPhonon, phonon Boltzmann transport with three-phonon scattering and randomly sampled four-phonon processes, after a fit of force constants to given forces (14 atoms, 490 three-phonon q-points): 6.0 min on 16 vCPUs (AMD EPYC).", "Together these used 18 vCPU-hours."]}}